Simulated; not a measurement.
{"formula": "YIr2GaB", "space_group": "Cmcm", "property": "Bader charges", "method": {"name": "r²SCAN, with Bader's analysis of the density", "program": "our DFT code", "known_error": "In our tests on over 100 crystals, our DFT code's and VASP's mean charges of an element differed by 0.01 e in the median, and by about 0.3 e at most, in perchlorates, where our DFT code's match a calculation with all the electrons."}, "notes": ["A Bader charge is not an oxidation state: in a salt it's usually smaller, and in an alloy it also counts how the atoms share the space.", "Our own script averages the atoms' charges, and gives any maximum of the density on a bond between two like atoms of a non-metal or metalloid to those atoms.", "Electrons between the atoms, as in an electride, count as an atom's unless the density has a maximum there.", "The values leave out spin–orbit coupling."], "values": {"mean_charges_e": {"Y": 1.87, "Ir": -1.26, "Ga": 0.42, "B": 0.23}, "mean_basin_volumes_Å3": {"Y": 14.8, "Ir": 22.3, "Ga": 12.7, "B": 9.4}}, "structure": {"cell": {"a": 3.987, "b": 11.167, "c": 7.318}, "sites": [["Y", "4c", 0, 0.4506, 0.25], ["Ir", "8f", 0, 0.1654, 0.0604], ["Ga", "4c", 0, 0.7333, 0.25], ["B", "4a", 0, 0, 0]], "relaxed_in": "r²SCAN", "starting_structure": "a calculated one from the Alexandria database"}, "ground_state": {"method": "r²SCAN", "program": "our DFT code", "energy_above_hull_meV_per_atom": 61, "magnetic_order": "none"}, "run_times": {"this_property": ["Our DFT code, r²SCAN single point with Bader charges (10 atoms, 540 k-points): 69 s on 4 vCPUs (Intel Xeon)."]}}